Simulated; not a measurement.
{"formula": "CsPuSbO6", "space_group": "Imma", "property": "refractive index and optical absorption", "method": {"name": "r²SCAN by independent particles, moved to HSE06's gap, without excitons, local fields, phonons or spin–orbit coupling", "program": "dft", "known_error": "We have no test on magnets, and in our tests on 54 other crystals with direct gaps over 1.2 eV, it missed the refractive index measured below the gap by 3% on average."}, "notes": ["Spin–orbit coupling, which is left out, splits a partly filled f shell, and may change the gap and this spectrum markedly.", "The onsets share the error of HSE06's gap. We have no test on such magnets, and in our tests on four magnetic dioxides of actinides HSE06 missed the measured gap by 0.3 eV on average.", "Coordinates of k are in the reciprocal axes of the conventional cell.", "The remaining notes are on the crystal's structure and ground state.", "A partly filled 5f shell has several states in r²SCAN, and a calculation can end in one that is up to 0.1 eV per atom above the lowest, with another gap and another ranking of the magnetic orders.", "r²SCAN puts the filled 5f levels of plutonium too high and the empty ones too low, so the real gap may be much wider than r²SCAN's, as it was by 1.5 to 2 eV in our tests of three dioxides.", "The ground state's two gaps alone don't show whether spin–orbit coupling has inverted the bands.", "With spin–orbit coupling a gap in r²SCAN is usually too narrow, unless the bands are inverted, so it needn't be nearer the real one than the gap without.", "r²SCAN can choose the wrong magnetic order, or give one to a crystal that really has none."], "caution": "Some of these results are doubtful; see the notes after them.", "structure": {"cell": {"a": 7.283, "b": 7.791, "c": 10.726}, "sites": [["Cs", "4e", 0, 0.25, 0.6181], ["Pu", "4a", 0, 0, 0], ["Sb", "4c", 0.25, 0.25, 0.25], ["O", "4e", 0, 0.25, 0.3172], ["O", "4e", 0, 0.25, 0.9298], ["O", "16j", 0.1964, 0.066, 0.1262]], "relaxed_in": "r²SCAN", "starting_structure": "a calculated one from the Alexandria database"}, "values": {"refractive_index_at_long_wavelengths": 2.05, "electronic_permittivity": 4.22, "refractive_index_at_589_nm": 2.15, "refractive_index_at_589_nm_by_polarisation": {"along a": 2.15, "along b": 2.19, "along c": 2.12}, "birefringence_at_long_wavelengths": 0.035, "birefringence_at_589_nm": 0.063, "abbe_number": null, "onset_of_direct_absorption_at_1_per_μm_eV": 2.71, "onset_above_band_gap_eV": 0.33, "onset_of_direct_absorption_at_10_per_μm_eV": 3.32, "direct_absorption_at_589_nm_per_μm": 0, "efficiency_of_an_ideal_solar_cell_0.5_μm_thick_by_direct_absorption_percent": 5.1}, "ground_state": {"method": "r²SCAN", "program": "dft", "energy_above_hull_meV_per_atom": 40, "magnetic_order": "antiferromagnetic"}, "notes_on_the_results": {"notes": ["Every transition is moved up by 1.67 eV, which makes the least direct gap 2.47 eV, as in HSE06. The band gap in HSE06 is 2.38 eV, and without phonons nothing is absorbed between the two.", "The transition across r²SCAN's least direct gap, at the zone-boundary point k = (0, 0, 1), is forbidden or nearly so: its Kane energy 2|p|²/m is under 0.01 eV. No transition at that point up to 3.0 eV higher has a mean Kane energy of 1 eV.", "Some polarisation reaches 1 per μm at 2.68 eV, and each has done so by 3.23 eV. But they don't all reach it at once until 3.39 eV. By axis, it is first reached at 2.69 eV along a, 3.23 eV along b and 2.68 eV along c.", "Up to 9 eV, the mean ε₂, smoothed by 0.1 eV, has peaks of 3.3 at 4.7 eV and 3.7 at 6.3 eV.", "The mean index rises by 0.1014 from 656 to 486 nm, for an Abbe number of 11.4, which doesn't count, since the crystal absorbs at or near those wavelengths.", "Sunlight (AM1.5G) offers 7.7 mA/cm² above the band gap of 2.38 eV, of which a film 500 nm thick on a mirror, with no reflection at its front, absorbs 2.7 by direct transitions. With only the radiative loss of a perfect absorber with that gap, a film's efficiency would be 5.1%. That is as uncertain as the absorption near the edge.", "The shift exceeds the gap that it corrects, so the strength of the absorption near the edge is uncertain. Where that absorption is strong, the index is uncertain too, even at long wavelengths. In a magnet one shift for all transitions is crude, and those within an ion's own shell, which colour many such crystals, are missing. With Pu, spin–orbit coupling could lower the edge by anything from almost nothing to about 1.2 eV, and no value from this spectrum is corrected for that. If p, d or f levels of Pu and Sb form a band edge, spin–orbit coupling mixes them, which can brighten a weak or forbidden transition, though not one that parity forbids, and can shrink the spread between polarisations. r²SCAN misplaces the f levels of Pu, so the transitions from or to them are unreliable.", "The remaining notes are on the crystal's structure and ground state.", "The ground state's moments on plutonium are the spins alone, without the orbital moments that spin–orbit coupling brings. The real moments on plutonium, and their order, may be quite different, or they may vanish."]}, "run_times": {"this_property": ["HSE06 single point with band energies, 2 runs (18 atoms, 3×3×3 k-mesh, spin-polarised): 8.3 min (bands at 5 k-points) and 24 min (bands at 6 k-points) on 16 vCPUs (Intel Xeon).", "PBEsol+U single point, 2 runs (18 atoms, 2×2×2 k-mesh, spin-polarised): 11 to 13 s each on 4 vCPUs (AMD EPYC).", "PBEsol+U search for the lowest filling of the orbitals (18 atoms, 2×2×2 k-mesh, spin-polarised, light settings): 78 s on 4 vCPUs (AMD EPYC).", "r²SCAN single point with independent-particle optics, 2 runs (18 atoms, 5×5×5 k-mesh, spin-polarised): 36 s (1 k-point for the optics, 49 empty bands) and 6.2 min (86 empty bands, k·p interpolation between the k-points) on 16 vCPUs (AMD EPYC).", "Together these used 11 vCPU-hours."]}}